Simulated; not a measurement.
{"formula": "BiAsO4", "space_group": "P2_1/c", "property": "point defect", "of": {"defect": "O vacancy", "site": ["O", "4e", 0.3599, 0.6018, 0.0267]}, "method": {"name": "r²SCAN supercell at one k-point, searched from several starting structures in PBEsol, corrected for its size, and set against HSE06's band edges", "program": "VASP 6.6.1, with our DFT code for the band edges and the permittivity, and pydefect 0.10.1 for the correction", "known_error": "Seven anion vacancies' levels were 0.6 eV from measured ones on average; formation energies were 0.5 eV off for Schottky and Frenkel pairs, nearly all in halides, and a like calculation of neutral oxygen vacancies was 0.8 eV off."}, "notes": ["Only the nearest neighbours are listed, so longer bonds may be left out. In such a compound of Bi, HSE06's gap may be too wide as well as too narrow, and the levels' depths err with it. The edges' error also passes into the formation energies of charged states, and of those with a shallow or localised carrier.", "The remaining notes are on the crystal's structure and ground state.", "With spin–orbit coupling a gap in r²SCAN is usually too narrow, so it needn't be nearer the real one than the gap without."], "caution": "Some of these results are doubtful; see the notes after them.", "values": {"host_band_gap_eV": 4.82, "stable_charges": [2, 0, -2], "transition_levels": [{"charges": "+2/0", "above_valence_band_eV": 2.21, "below_conduction_band_eV": 2.61}, {"charges": "0/-2", "above_valence_band_eV": 3.35, "below_conduction_band_eV": 1.47}], "formation_energy_with_fermi_level_at_valence_band_top_eV": {"+2": -3.7, "+1": -1.38, "0": 0.72, "-1": 4.81, "-2": 7.41}, "formation_energy_with_fermi_level_in_mid_gap_eV": 0.72, "growth_for_these_energies": {"favours_the_defect": "most", "chemical_potentials_from_elements_at_0_K_eV": {"O": -1.86}, "in_equilibrium_with": ["solid BiAsO₃ (structure by analogy)"]}, "opposite_growth": {"chemical_potentials_from_elements_at_0_K_eV": {"O": -1.1}, "in_equilibrium_with": ["O₂ gas at 1000 K and 1 bar"], "adds_to_formation_energy_eV": 0.76}, "capture_of_a_carrier": {"charge_before": 2, "captures": "electron", "zero_phonon_line_eV": 2.49, "relaxation_energy_eV": 2.17, "mean_phonon_energy_meV": null, "huang_rhys_factor": null, "classical_barrier_to_nonradiative_capture_eV": null, "emission_peak_if_radiative_eV": null, "emission_width_at_300_K_eV": null}}, "structure": {"cell": {"a": 6.744, "b": 7.206, "c": 8.301, "beta": 126.66}, "sites": [["Bi", "4e", 0.1971, 0.1323, 0.2824], ["As", "4e", 0.3137, 0.6636, 0.202], ["O", "4e", 0.1347, 0.6433, 0.6124], ["O", "4e", 0.1629, 0.5035, 0.2372], ["O", "4e", 0.3599, 0.6018, 0.0267], ["O", "4e", 0.3878, 0.2076, 0.1084]], "relaxed_in": "r²SCAN", "starting_structure": "a measured one from the Crystallography Open Database"}, "ground_state": {"method": "r²SCAN", "program": "our DFT code", "energy_above_hull_meV_per_atom": 0, "magnetic_order": "none"}, "notes_on_the_results": {"notes": ["Charges from +2 to −2 were calculated, in a supercell of 72 atoms whose images lie 9.9 Å apart. There, at one mean-value k-point, away from Γ, VASP relaxed twelve defect structures with PBEsol, and then, with r²SCAN, the best at each charge that the defect held. A relaxation stops, often at its first step in the second functional, once it is predicted to gain under 4 meV more in the first or 8 meV in the second, and that gain is counted. One that runs out of steps may have up to 50 meV left. The size correction (after Kumagai and Oba) uses a static permittivity of 23 to 73 by axis. Of three sites it is on the one that is lowest at a charge of +2, by 0.13 and 1.26 eV in PBEsol. Its other charges were started only there, and on another site its levels may differ. Of the four sites that O has, only three were calculated.", "Aligned by the mean electrostatic potential, HSE06's valence-band top lies 0.63 eV below r²SCAN's, and its conduction-band bottom 0.27 eV above r²SCAN's, whose gap is 3.92 eV with the supercell's settings. These values leave out spin–orbit coupling, which narrows the ground state's gap by 0.48 eV. Unless it is said below, a deep level stays put while those edges move, so its depth changes by that edge's shift.", "The level (+2/0) takes more than one electron at once (negative U), and there the charge +1 lies 0.12 eV higher. The level (0/−2) takes more than one electron at once (negative U), and there the charge −1 lies 0.74 eV higher.", "At a charge of +2, its nearest As (at first 1.72 Å away) moves about 0.8 Å outwards. At a charge of 0, its nearest As (at first 1.72 Å away) moves about 0.35 Å inwards. At a charge of −2, one O atom nearby moves 1.2 Å, and then has 2 As at 1.91 to 2.47 Å, 2 Bi at 2.25 to 2.55 Å and 1 O at 2.33 Å.", "At a charge of +2 the defect can capture an electron from the conduction-band bottom, which frees 2.49 eV. The atoms then rearrange, by 13.2 amu^½ Å in mass-weighted distance, and give 2.17 eV to phonons, so the emission peaks at 0.32 eV. Of that relaxation, 0.24 eV is the correction for the cell's size, mostly for the ions' polarisation beyond it. The motion and its forces are only those within the cell. An atom moves by 1.5 Å or more, so that distance is too long if a like site lies nearer. By the forces that set off that motion, the phonons' mean energy is 13 meV, and so the Huang–Rhys factor is 170. That makes the band 0.39 eV wide at half its height in the cold, and 0.80 eV at 300 K. The two states' parabolas cross 0.01 eV up, which is the classical barrier to capture without light. Any error in HSE06's gap passes into these energies. This capture is at the level (+2/+1), 2.33 eV above the valence-band top and 2.49 eV below the conduction-band bottom. That isn't among the levels above, since the state at a charge of +1 misses being stable by 0.12 eV where it comes nearest. In that state, with one unpaired electron and 88% of the atoms' spin on one As and three O, one O atom nearby moves 2.3 Å, into the empty site (so that the vacancy is then on that atom's site), and then has 1 As at 1.73 Å and 1 Bi at 2.36 Å. One pair of parabolas doesn't describe so long a move, so the phonons' energy, the Huang–Rhys factor and the barrier can't be trusted. By these energies so much of what the capture frees goes to phonons that it would hardly give light, so its peak and width are only for information. The electron is taken from its band's edge, though by this method it first traps itself in this crystal, by 0.97 eV, which would lower the zero-phonon line by as much. In our tests in GaN, this method's emission peaks were 0.15 to 0.9 eV too low.", "O₂ is taken as no richer than at 1000 K and 1 bar, and all else is at 0 K. With the Fermi level less than 1.85 eV above the valence-band top, or less than 1.11 eV below the conduction-band bottom, its energy is below zero, so it would form until it had pushed the Fermi level back.", "Another form of this crystal is 1 meV per atom lower, so this one may be unstable to a distortion that this supercell can't hold.", "The remaining notes are on the crystal's structure and ground state.", "Without spin–orbit coupling, a wide gap in r²SCAN of an oxide of Bi is typically within about 10% of the measured edge of absorption."]}, "run_times": {"this_property": ["Our DFT code, r²SCAN single point (24 atoms, 36 k-points): 14 s on 4 vCPUs (AMD EPYC).", "Our DFT code, HSE06 single point with band energies (24 atoms, 20 k-points, bands at 5 k-points): 2.2 min on 16 vCPUs (AMD EPYC).", "Our DFT code, r²SCAN single point with band energies (24 atoms, 60 k-points, bands at 4 k-points): 23 s on 4 vCPUs (AMD EPYC).", "Our DFT code, r²SCAN DFPT Γ-point phonons, permittivity and Born charges with their ground state (24 atoms, 36 k-points, further k-points of its own for the field's response): 76 s on 16 vCPUs (AMD EPYC).", "pydefect, finite-size charge corrections, 16 runs: 2 to 3 s each on 4 vCPUs, summing to 36 s.", "Its runs, timed or not, include those on the perfect crystal, and any on an element, but not those behind its hull of competing phases."]}}